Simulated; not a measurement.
{"material": "amorphous Ga₂O₃", "nominal_atomic_percent": {"Ga": 40.0, "O": 60.0}, "how_its_cells_were_made": "The learned potential PET-MAD-S 1.6 cooled 6 melts of about 100 atoms (starting temperature 2700 to 3000 K) at 60 to 67 K/ps, with its pressure corrected to DFT's, to 45% of their starting temperature, and then to 300 K in a few ps. VASP, in r²SCAN+rVV10 without spin, then relaxed each glass's atoms and volume at 0 K. Springs kept the hot anions from pairing. So fast a quench leaves more disorder than a real glass has, and the composition may really crystallise or unmix.", "cells": 6, "density": {"method": "The volume that VASP's r²SCAN+rVV10 gave after the learned potential's quench.", "known_error": "It was 4% from the measured density (root mean square) in 45 oxide glasses and dense films.", "g_per_cm3": 5.3}, "thermal_conductivity": {"method": "Calculated by the harmonic theory of Allen and Feldman, in r²SCAN+rVV10 without spin, by our plane-wave PAW DFT code. That relaxed each cell's atoms again at its volume, to 0.003 eV/Å, and found its force constants by perturbation theory, at 500 eV and Γ. They were interpolated to 4×4×4 wavevectors, with the long-ranged forces of the Born charges. A mode's diffusivity sums its couplings to the others by the heat flux, and we gave that sum's delta function a Gaussian's standard deviation of 1.1 meV, which is four spacings of the lower half of the modes. The modes have Bose–Einstein statistics, and the structure is frozen at every temperature. Anharmonicity, the long free paths of sound waves, any electrons' heat and a film's interfaces are left out.", "known_error": "It usually reads low, and it failed its check on films. For about 55 bulk oxide glasses at room temperature, it gave a median 0.8 of the measured value, and 0.65 to 1.1 for eight in ten. About a quarter of those were measured as diffusivities, which we multiplied by our own heat capacities. For 19 oxide and nitride films the median was 0.8 too, but that range was 0.5 to 1.6, and it predicted the changes between one laboratory's films no better than assuming none. In–Zn and In–Ga–Zn oxides read 0.45 to 0.75, and no oxide of Hf or Zr could be checked. Other temperatures are nearly unchecked, and the cold values can be much lower still, as Si₃N₄'s was at 100 K.", "numerical_tests": "In tests on three to fourteen oxide cells each, other k-points, a higher cutoff or HSE06 moved the value at 300 K by under 2%. Twice the atoms moved Al₂O₃'s by 2%, and SiO₂'s by −1 ± 8%. VASP's force constants, with our own sum, agreed within 3% in two cells.", "at_300_k_w_per_m_k": 0.93, "its_standard_error_over_the_cells": 0.02, "by_cell_at_300_k_w_per_m_k": {"1": 0.898, "2": 0.924, "3": 0.97, "4": 0.947, "5": 0.972, "6": 0.871}, "thermal_diffusivity_at_300_k_mm2_per_s": 0.357, "by_temperature_w_per_m_k": {"100 K": 0.498, "150 K": 0.674, "200 K": 0.792, "250 K": 0.873, "300 K": 0.93, "400 K": 1.0, "500 K": 1.04, "600 K": 1.06}}, "minimum_thermal_conductivity": {"method": "Cahill and Pohl's formula, for comparison, with the speeds of sound from Voigt's averages of VASP's r²SCAN+rVV10 elastic constants. For those a learned potential proposed how the ions follow a strain.", "known_error": "For about 75 oxides and nitrides, the value at 300 K was a median 1.0 times the measured one, and 0.7 to 1.6 for eight in ten. Such cells' Young's moduli average about a fifth under the measured ones, so the speeds are probably a tenth low.", "longitudinal_and_transverse_speeds_km_per_s": [5.72, 2.97], "at_300_k_w_per_m_k": 1.1, "at_high_temperature_w_per_m_k": 1.3}, "thermodynamics": {"method": "Our harmonic sums over the same r²SCAN+rVV10 modes of our DFT code, at constant volume.", "known_error": "They weren't checked against measurements. They leave out anharmonicity, expansion, the glass transition and the configurational entropy.", "heat_capacity_j_per_g_k": {"100 K": 0.2, "150 K": 0.302, "200 K": 0.383, "250 K": 0.445, "300 K": 0.492, "400 K": 0.552, "500 K": 0.587, "600 K": 0.609}, "vibrational_entropy_at_300_k_j_per_k_and_mole_of_atoms": 18.9, "zero_point_energy_mev_per_atom": 71.5}, "vibrations": {"method": "Our sums over the same harmonic r²SCAN+rVV10 modes and Allen–Feldman diffusivities of our DFT code, with the cells pooled. A participation ratio is 1 where all atoms share a mode's energy equally.", "known_error": "They weren't checked against measurements. In four cells of various glasses, VASP's wavenumbers agreed within about 5 cm⁻¹ (root mean square). So small a cell describes the lowest band poorly, and overstates a localised mode's participation ratio.", "columns": ["per cent of the modes", "their mean diffusivity in mm²/s", "per cent of the conductivity at 300 K", "their mean participation ratio at Γ", "per cent of the infrared intensity at Γ, by the Born charges of every cell"], "by_wavenumber_per_cm": {"0 to 50": [1.0, 1.28, 4.7, 0.2, 0.1], "50 to 100": [6.0, 0.597, 13.4, 0.33, 0.7], "100 to 150": [9.7, 0.476, 17.1, 0.37, 1.3], "150 to 200": [10.0, 0.434, 15.5, 0.4, 2.6], "200 to 250": [9.3, 0.402, 12.8, 0.42, 5.1], "250 to 300": [8.4, 0.362, 10.0, 0.43, 7.8], "300 to 350": [7.6, 0.301, 7.1, 0.41, 6.7], "350 to 400": [6.0, 0.215, 3.7, 0.36, 6.7], "400 to 450": [4.2, 0.173, 2.0, 0.24, 6.5], "450 to 500": [4.7, 0.193, 2.3, 0.23, 11.5], "500 to 550": [5.4, 0.218, 2.7, 0.23, 14.8], "550 to 600": [5.6, 0.215, 2.5, 0.24, 11.0], "600 to 650": [5.7, 0.203, 2.2, 0.23, 9.6], "650 to 700": [5.0, 0.211, 1.8, 0.21, 7.0], "700 to 750": [4.5, 0.191, 1.3, 0.18, 4.4], "750 to 800": [4.2, 0.136, 0.8, 0.12, 2.6], "800 to 850": [2.2, 0.053, 0.1, 0.05, 1.1], "850 to 900": [0.5, 0.018, 0.0, 0.02, 0.3], "900 to 950": [0.1, 0.002, 0.0, 0.02, 0.0], "950 to 1000": [0.1, 0.022, 0.0, 0.01, 0.3]}}, "dielectric_response": {"method": "Perturbation theory in r²SCAN+rVV10 by our DFT code, on a shifted 2×2×2 mesh, with the ions' part from the harmonic modes at Γ. One soft mode can dominate that part in a cell, so these are medians over every cell.", "known_error": "These weren't themselves checked against measurements. In 356 oxide cells both constants were a median 2% above those of a method in VASP, whose static constant erred by about 25% against measured oxides. That one was 1.6 to 1.8 times too high for five of nine films with much La or Zr, and only 0.4 to 0.6 of the four highest measured constants, those of Nb₂O₅, SrTa₂O₆, LaLuO₃ and a bismuth borate.", "electronic_dielectric_constant": 3.6, "static_dielectric_constant": 11.9, "mean_born_charges_e": {"Ga": 2.97, "O": -1.98}}, "run_times": ["r²SCAN+rVV10 relaxation, perturbation theory with a field and Allen–Feldman sums in our DFT code, 6 runs (100 atoms): 499 to 615 s each on 16 vCPUs (AMD EPYC)."]}